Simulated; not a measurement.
{"formula": "BP", "space_group": "F-43m", "property": "the optical frequencies, with the atoms that move in each", "method": {"name": "lattice dynamics at Γ, starting from the crystal as relaxed in r²SCAN", "program": "our DFT code", "run_in": "r²SCAN", "as_run": ["Our DFT code calculated the vibrations at Γ by perturbation theory in r²SCAN, for the relaxed crystal."], "in_general": "The harmonic frequencies at the zone centre of the primitive cell are calculated in the ground state's own method and magnetic order, for a metal or an insulator. They leave out the longitudinal shift, anharmonicity and the rest of the zone, so they can't show that a crystal is stable. Against 15 or more crystals' measurements, r²SCAN's and HSE06's highest frequency was typically 2 or 3% off, more if soft. Our DFT code gives the force constants, or VASP the forces on displaced atoms, from which our own scripts take them. The scripts impose the crystal's symmetry and the acoustic sum rule, and find the modes."}, "notes": ["Our DFT code calculated the vibrations at Γ by perturbation theory in r²SCAN, for the relaxed crystal."], "structure": {"cell": {"a": 4.537}, "sites": [["B", "4a", 0, 0, 0], ["P", "4c", 0.25, 0.25, 0.25]], "relaxed_in": "r²SCAN", "starting_structure": "a measured one from the Crystallography Open Database"}, "values": {"lowest_optical_vibration_at_Γ_in_cm⁻¹": 819, "highest_vibration_at_Γ_without_the_longitudinal_shift_in_cm⁻¹": 819}, "notes_on_the_results": {"notes": ["Optical vibrations at Γ in cm⁻¹: 819 (×3). Its kinetic energy is 74% B and 26% P. In a polar crystal these are the transverse frequencies.", "Each element's frequency in cm⁻¹, if one of its atoms moved in every primitive cell, all in step, with the other atoms held, as a root mean square over sites and directions: B 705 and P 417. That leaves out the forces between an atom and its own copies, the nearest 3.2 Å away, so an atom that moved alone could be far faster. The root mean square of all the frequencies at Γ, with the three acoustic ones as zero, is 579 cm⁻¹."]}, "run_times": {"this_calculation": ["Our DFT code, r²SCAN DFPT Γ-point phonons with their ground state (2 atoms, 7×7×7 k-mesh): 3 s on 4 vCPUs (Intel Xeon)."]}}